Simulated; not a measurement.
{"formula": "Ba3P3N7", "space_group": "P2/c", "property": "large polarons", "method": {"name": "r²SCAN, by Fröhlich's model and Feynman's solution of it, from the band masses, the Born charges and the vibrations at Γ", "program": "dft", "known_error": "In our tests on six simple semiconductors and halides, the electrons' coupling lay within 20% of the value that follows from measurements in five (listed by Devreese, arXiv:cond-mat/0004497) and was half of it in CuCl (whose measured phonon we took from memory), and holes, edges of d or f bands and compounds of Pb, Bi or Po weren't tested."}, "notes": ["Masses are in electron masses, at the polar phonons' energy from each band edge, and α is the Fröhlich coupling. The model leaves out short-range forces, which can trap a carrier whatever its α.", "Here k is in the reciprocal vectors of the cell that is given.", "The remaining notes are on the crystal's structure and ground state.", "The gap in r²SCAN is typically 20 to 30% too narrow, by our tests."], "structure": {"cell": {"a": 7.162, "b": 7.83, "c": 7.214, "beta": 104.29}, "sites": [["Ba", "2e", 0, 0.0386, 0.25], ["Ba", "4g", 0.2387, 0.394, 0.9589], ["P", "2f", 0.5, 0.1202, 0.25], ["P", "4g", 0.3332, 0.2017, 0.577], ["N", "2f", 0.5, 0.7082, 0.25], ["N", "4g", 0.1244, 0.2772, 0.5696], ["N", "4g", 0.3342, 0.0075, 0.1059], ["N", "4g", 0.3899, 0.2509, 0.3693]], "relaxed_in": "r²SCAN", "starting_structure": "a guess, made by putting other elements into another crystal's structure, and relaxing or resizing it with learned potentials"}, "values": {"electron_frohlich_coupling": null, "electron_polaron_binding_meV": null, "electron_polaron_mass_m_e": null, "hole_frohlich_coupling": 3.82, "hole_polaron_binding_meV": 213, "hole_polaron_mass_m_e": null, "mean_longitudinal_polar_phonon_meV": 54}, "ground_state": {"method": "r²SCAN", "program": "dft", "energy_above_hull_meV_per_atom": 0, "magnetic_order": "none"}, "notes_on_the_results": {"notes": ["ε∞ is 4.60 and ε₀ is 13.1, and 1/ε∞ − 1/ε₀, as a mean over directions, is 0.141. The longitudinal polar modes that screen most lie between 24 and 139 meV. One mean stands for them only roughly.", "Electrons, at the zone-boundary point k = (0, 0.5, 0): the conductivity mass is 2.5, and α uses ⟨√m⟩² = 3.0. Summed over the polar modes, α is 4.17, and with a mean phonon of 53 meV the length √(ħ/2mω) is 4.9 Å. The polaron is bound by 236 meV, and its mass is 7.6. With the band's anisotropy, the coupling adds to the polaron's mass, to first order, as α = 4.63 would in a round band. By direction and band, the masses run from about 1.4 to 7.7 or more, so one mass stands for them only roughly. So heavy a carrier, with so short a length, may really be a small polaron, which this model doesn't describe. The band is no ellipsoid, and by a rough estimate its warping could change the polaron's mass by over a fifth. None of these numbers for the electrons counts as a value, since in r²SCAN another valley at the zone-boundary point k = (0.5, 0.5, 0), or a flat stretch of the band, lies within 0.05 eV of their edge, and the model leaves that out.", "Holes, at a point near k = (0.11, 0.5, −0.44): the conductivity mass is 1.9, and α uses ⟨√m⟩² = 2.5. Summed over the polar modes, α is 3.82, and with a mean phonon of 53 meV the length √(ħ/2mω) is 5.4 Å. The polaron is bound by 213 meV, and its mass is 6.5. With the band's anisotropy, the coupling adds to the polaron's mass, to first order, as α = 5.29 would in a round band. By direction and band, the masses run from about 0.83 to 20 or more, so one mass stands for them only roughly. So heavy a carrier, with so short a length, may really be a small polaron, which this model doesn't describe. Many carriers would lie further from the edge than the band was followed, so the conductivity mass and the polaron's mass are rough. The band is no ellipsoid, and by a rough estimate its warping could change the polaron's mass by a tenth to a fifth. By another interpolation of the bands, summed over the whole zone with any other valleys, the conductivity mass is about 1.7 instead, so the polaron's mass counts as no value.", "Each band within 0.12 eV of an edge is calculated out to 0.4 Å⁻¹ from it, and interpolated smoothly between the calculated directions. The conductivity mass is from the carriers' mean squared speed in those bands, by Boltzmann's weights. Their kT is set to two fifths of the phonons' energy, so that a parabolic band's current would be carried at that energy.", "For the coupling and the range of masses, a band is taken as a parabola in each direction, which understates α and the polaron's mass where it flattens further out. Where it doesn't reach the phonons' energy, the parabola is fitted where it comes nearest to that, and is rough. In the coupling, a split-off band counts by its Boltzmann factor at 300 K, or is left out if it's over 0.04 eV away and flat in some direction. A polaron's mass is the conductivity mass times the factor that Feynman's whole solution gives for the ellipsoid that best fits its band."]}, "run_times": {"this_property": ["r²SCAN DFPT Γ-point phonons, permittivity and Born charges with their ground state (26 atoms, 30 k-points, further k-points of its own for the field's response): 95 s on 16 vCPUs (Intel Xeon).", "r²SCAN single point with band energies, 5 runs (26 atoms, 30 k-points): from 7 s (bands at 15 k-points) to 26 s (bands at 197 k-points) on 16 vCPUs (Intel Xeon), summing to 76 s.", "r²SCAN single point with band energies, 3 runs (26 atoms, 30 k-points): from 17 s (bands at 5 k-points) to 20 s (bands at 9 k-points) on 4 vCPUs (Intel Xeon), summing to 54 s.", "r²SCAN single point with band energies (26 atoms, 30 k-points, bands at 197 k-points): 2.2 min on 4 vCPUs (Intel Xeon).", "Together these used 58 vCPU-minutes."]}}